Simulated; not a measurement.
{"formula": "CsYP2Se4S3", "space_group": "C2", "property": "effective masses", "method": {"name": "r²SCAN+rVV10 without spin–orbit coupling or phonons, as the bare bands' conductivity masses, averaged over each edge's carriers at 300 K", "program": "The DFT code and BoltzTraP2 26.3.1", "known_error": "In our tests against HSE06 with spin–orbit coupling, r²SCAN's mean masses were 8% off for the electrons of 12 semiconductors and 13% off for the holes of nine, which were mostly too light."}, "notes": ["A carrier's mass is the harmonic mean over directions.", "The distance to the next band is the least at one k-point, among the states within 0.1 eV of the edge.", "The remaining notes are on the crystal's structure and ground state.", "The gap in r²SCAN+rVV10 is typically 20 to 30% too narrow, by our tests."], "structure": {"cell": {"a": 9.246, "b": 10.364, "c": 6.723, "beta": 101.22}, "sites": [["Cs", "2a", 0, 0, 0], ["Y", "2b", 0, 0.6009, 0.5], ["P", "4c", 0.1878, 0.2529, 0.5935], ["Se", "4c", 0.166, 0.6319, 0.1887], ["Se", "4c", 0.2213, 0.7828, 0.6785], ["S", "2b", 0, 0.1284, 0.5], ["S", "4c", 0.1315, 0.4063, 0.7475]], "relaxed_in": "r²SCAN+rVV10", "starting_structure": "a calculated one from the Open Quantum Materials Database"}, "values": {"electron_mass_mₑ": 0.6, "electron_masses_by_direction_mₑ": {"at 12° from the normal to the bc plane": 0.3, "along b": 0.7, "at 12° from c": 3.3}, "electron_density_of_states_mass_mₑ": 1.2, "effective_density_of_conduction_states_at_300_K_per_cm3": 3.3e+19, "conduction_bottom_at": "Γ", "distance_to_the_next_conduction_band_eV": 0.63, "hole_mass_mₑ": 1.9, "hole_masses_by_direction_mₑ": {"along [101]": 1.0, "along b": 2.3, "at 17° from [10−1]": 6.8}, "hole_density_of_states_mass_mₑ": 3.0, "effective_density_of_valence_states_at_300_K_per_cm3": 1.3e+20, "valence_top_at": "Γ", "distance_to_the_next_valence_band_eV": 0.2}, "ground_state": {"method": "r²SCAN+rVV10", "program": "dft", "energy_above_hull_meV_per_atom": 41, "magnetic_order": "none"}, "run_times": {"this_property": ["r²SCAN+rVV10 single point with band energies, 6 runs (11 atoms, 36 k-points): from 18 s (bands at 60 k-points) to 49 s (bands at 320 k-points) on 16 vCPUs (Intel Xeon), summing to 3.4 min.", "BoltzTraP2, band interpolation and Boltzmann transport (11 atoms, 4 bands, 751 irreducible k-points): 29 s on 4 vCPUs (Intel Xeon).", "Together these used 56 vCPU-minutes."]}}